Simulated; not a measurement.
{"formula": "AcS2", "space_group": "P2_1/c", "property": "spin–orbit splittings at the band edges", "method": {"name": "r²SCAN with spin–orbit coupling", "program": "dft", "known_error": "In our tests on 11 semiconductors with no atom heavier than tellurium, r²SCAN's split-off energies were typically 5% under the measured ones (in Carrier and Wei, arXiv:cond-mat/0403409), while its gaps are usually too narrow, and its spin splittings have had only one test against measurement (Sakano et al., arXiv:1205.3005)."}, "notes": ["The bands, and so the gap, were made self-consistent with spin–orbit coupling, with no atom moved.", "The crystal has an inversion, which with time reversal keeps every level twofold, so no band's spins are split.", "Coordinates of k are in the reciprocal axes of the conventional cell.", "The remaining notes are on the crystal's structure and ground state.", "The gap in r²SCAN+rVV10 is typically 20 to 30% too narrow, by our tests."], "structure": {"cell": {"a": 8.439, "b": 4.268, "c": 8.426, "beta": 90.43}, "sites": [["Ac", "4e", 0.2236, 0.2098, 0.1321], ["S", "4e", 0.1352, 0.7368, 0.3752], ["S", "4e", 0.4986, 0.6483, 0.1019]], "relaxed_in": "r²SCAN+rVV10", "starting_structure": "a calculated one from the Alexandria database"}, "values": {"r²SCAN_gap_without_the_coupling_eV": 1.28, "r²SCAN_gap_with_the_coupling_eV": 1.28, "valence_top_at": "zone-boundary point k = (0.5, 0.5, −0.5)", "conduction_bottom_at": "Γ", "valence_spin_splitting_meV": 0, "valence_spin_splitting_coefficient_α_eV_Å": 0, "conduction_spin_splitting_meV": 0, "conduction_spin_splitting_coefficient_α_eV_Å": 0}, "ground_state": {"method": "r²SCAN+rVV10", "program": "dft", "energy_above_hull_meV_per_atom": 0, "magnetic_order": "none"}, "notes_on_the_results": {"notes": ["Without the coupling, neither edge is a threefold level that lies clear of the other bands, so no split-off energy is given."]}, "run_times": {"this_property": ["r²SCAN single point, 2 runs (12 atoms): 11 s (36 k-points) and 44 s (144 k-points) on 4 vCPUs (Intel Xeon).", "r²SCAN single point with band energies (12 atoms, 36 k-points, bands at 82 k-points): 7 s on 16 vCPUs (AMD EPYC).", "r²SCAN single point with band energies, 3 runs (12 atoms, 36 k-points): from 13 s (bands at 6 k-points) to 31 s (bands at 10 k-points) on 4 vCPUs (Intel Xeon), summing to 64 s.", "r²SCAN+SOC single point with band energies (12 atoms, 36 k-points, with a search for the band edges over many further k-points): 7.7 min on 16 vCPUs (Intel Xeon).", "Together these used 2.2 vCPU-hours."]}}